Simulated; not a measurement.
{"formula": "DyAu2Al2", "space_group": "P4/nmm", "property": "relaxed structure and formation energy", "method": {"name": "r²SCAN", "program": "our DFT code", "known_error": "On compounds of trivalent lanthanides with 4f in the core in our tests, it missed measured volumes by 1.5% and five formation enthalpies by 0.1 eV per atom on average. Its competing phases and elements may have used one too. Put on one zero, their energies agreed within 0.13 meV per atom in nine of ten, but about one magnetic run in fifty ended in another state."}, "notes": ["A learned potential took the relaxation's first steps, and DFT finished it. No distortion of lower symmetry was looked for, except any that an order of spins or orbitals brings, so the crystal may be unstable against one.", "The values with spin–orbit coupling rest on a further run, with no atom moved. All the others leave it out. The coupling's change in the states at the Fermi level is from a coarse mesh of k-points, which in our tests left it up to 0.06 per eV per atom off.", "The hull is built from a list of measured and predicted phases of these elements, in the same method. Most of those were relaxed by a learned potential and then loosely by DFT, which in a few left the potential's cell as it was.", "The states at the Fermi level are averaged over about 0.1 eV.", "A label such as Au1 counts that element's sites, in the structure's order.", "The formation energy is relative to hcp Dy (taken without spin, though weak 5d moments would lower it by about 20 meV per atom), fcc Au and fcc Al.", "Our list of phases has no other structure of this formula, so none was compared.", "Dy is calculated as trivalent, with its 4f electrons held in the core, so their moment and levels are left out. Its PAW file is pslibrary's, regenerated with an added f projector that was set by agreement with VASP.", "Holding 4f in the core leaves false steps in formation energy from one lanthanide to the next. The energy above the hull mostly cancels these steps. A frozen 4f shell overstates the lanthanides' contraction. In our r²SCAN tests against measured cells, insulators' volumes were typically 2% too large with Pr or Nd and 1 to 2% too small with Dy to Tm, against 0.5% too large with Y, La or Lu.", "Its values with spin–orbit coupling are our DFT code's without it, plus the changes that VASP finds in r²SCAN, since our DFT code can't add it with our PAW files that hold 4f electrons in the core."], "values": {"formation_energy_eV_per_atom": -0.783, "energy_above_hull_meV_per_atom": 0, "band_gap_eV": 0.0, "states_at_fermi_level_per_eV_per_atom": 0.4, "unenhanced_sommerfeld_coefficient_mJ_per_K2_per_mol_of_atoms": 0.93, "density_g_per_cm3": 10.46, "volume_Å3_per_atom": 19.37, "magnetic_order_without_4f_moments": "none", "formation_energy_with_spin_orbit_eV_per_atom": -0.784, "band_gap_with_spin_orbit_eV": 0.0, "states_at_fermi_level_with_spin_orbit_per_eV_per_atom": 0.39, "dimensions_of_bonding": 3, "is_polar": false, "nearest_neighbours_Å": {"Au–Al": 2.45, "Dy–Al": 3.28}, "neighbours": {"Dy": "8 Al (4 at 3.28 and 4 at 3.40 Å) and 8 Au (4 at 3.28 and 4 at 3.38 Å)", "Au1": "4 Al at 2.56 Å, 4 Au at 3.04 Å and 4 Dy at 3.38 Å [distorted cuboctahedron]", "Au2": "5 Al (1 at 2.45 and 4 at 2.57 Å) and 4 Dy at 3.28 Å", "Al1": "4 Au at 2.57 Å, 4 Al at 3.04 Å and 4 Dy at 3.40 Å [distorted cuboctahedron]", "Al2": "5 Au (1 at 2.45 and 4 at 2.56 Å) and 4 Dy at 3.28 Å"}, "lowest_mixture_of_other_formulas": [{"formula": "Dy3Au5Al6", "space_group": "Pmmn", "share_of_atoms": 0.56, "formation_energy_eV_per_atom": -0.777, "structure_is_from": "Alexandria"}, {"formula": "DyAu2Al", "space_group": "P6_3/mmc", "share_of_atoms": 0.32, "formation_energy_eV_per_atom": -0.833, "structure_is_from": "OQMD"}, {"formula": "AuAl2", "space_group": "Fm-3m", "share_of_atoms": 0.12, "formation_energy_eV_per_atom": -0.483, "structure_is_from": "the Materials Project"}], "energy_above_that_mixture_meV_per_atom": -23}, "structure": {"origin_choice": 2, "cell": {"a": 4.301, "c": 10.471}, "sites": [["Dy", "2c", 0.25, 0.25, 0.249], ["Au", "2a", 0.75, 0.25, 0], ["Au", "2c", 0.25, 0.25, 0.6338], ["Al", "2b", 0.75, 0.25, 0.5], ["Al", "2c", 0.25, 0.25, 0.8678]], "relaxed_in": "r²SCAN", "before_relaxation": {"source": "a calculated one from the Open Quantum Materials Database", "space_group": "P4/nmm", "origin_choice": 2, "cell": {"a": 4.318, "c": 10.579}, "sites": [["Dy", "2c", 0.25, 0.25, 0.2496], ["Au", "2a", 0.75, 0.25, 0], ["Au", "2c", 0.25, 0.25, 0.6336], ["Al", "2b", 0.75, 0.25, 0.5], ["Al", "2c", 0.25, 0.25, 0.8664]]}}, "notes_on_the_results": {"notes": ["The relaxed crystal is itself among the listed phases, one built by analogy with a form of TbAu₂Al₂.", "No lower state came from starting with parallel or opposed spins."]}, "run_times": {"relaxation_and_ground_state": ["The learned potential PET-OMat, first guess at the structure, which DFT may not use (10 atoms): 6 s on 4 vCPUs (AMD EPYC).", "Our DFT code, r²SCAN single point, 8 runs (10 atoms): from 7 s (196 k-points, light settings) to 18 s (432 k-points) on 4 vCPUs (AMD EPYC), summing to 99 s.", "Our DFT code, r²SCAN single point, 4 runs (20 atoms, spin-polarised, light settings): from 12 s to 39 s (both of those: 98 k-points) on 16 vCPUs, summing to 78 s.", "Our DFT code, r²SCAN relaxation (10 atoms, 196 k-points, 4 steps): 11 s on 4 vCPUs (AMD EPYC).", "Our DFT code, r²SCAN relaxation (10 atoms, 432 k-points, 4 steps): 10 s on 16 vCPUs (AMD EPYC).", "Our DFT code, r²SCAN single point with band energies (10 atoms, 256 k-points, bands at 115 k-points): 7 s on 16 vCPUs (AMD EPYC)."]}}